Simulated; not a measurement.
{"formula": "TmPt2Sn", "space_group": "P6_3/mmc", "property": "phonon-limited electrical resistivity", "method": {"name": "Harmonic phonons and their coupling to the electrons by linear response in r²SCAN, without spin–orbit coupling, and then the Boltzmann equation, whose result our own script scales to the converged plasma energy", "program": "our DFT code", "known_error": "In our tests it gave 0.35 to 1.6 times the measured resistivities of 37 compounds, and typically 0.85 times, but no crystal in those tests has 4f moments."}, "notes": ["The mesh of phonons stands for a supercell 13 Å wide. The electrons' smearing of 0.4 eV, with which the phonons were calculated, can hide a weak charge-density wave. For the sums over the Fermi surface, the phonons and their coupling were interpolated onto a much denser mesh.", "The resistivity that is given without an axis is the inverse of the conductivity's mean over directions, the mean free path is a mean too, and the plasma energy a root mean square.", "The wire is a square one along the best of three directions at right angles, whose walls scatter every electron diffusely. Wires in other directions may differ: in our two tests on cubic metals, they gave up to 7% more in NiAl, and about twice as much in ReO₃.", "The 4f moments of Tm, which would scatter the carriers too, are left out. Spin–orbit coupling is left out, which may matter with Pt.", "In our tests on 20 superconductors, λ in r²SCAN was typically 1.5 times the value inferred from experiment.", "The remaining notes are on the crystal's structure and ground state.", "Tm is calculated as trivalent, with its 4f electrons held in the core, so their moment and levels are left out. Its PAW file is pslibrary's, regenerated with an added f projector that was set by agreement with VASP.", "The ground state's values with spin–orbit coupling are our DFT code's without it, plus the changes that VASP finds in r²SCAN, since our DFT code can't add it with our PAW files that hold 4f electrons in the core."], "caution": "Some of these results are doubtful; see the notes after them.", "values": {"resistivity_300K_microohm_cm": 17, "resistivity_by_axis_300K_microohm_cm": {"a": 13, "c": 38}, "resistivity_rise_300K_percent_per_K": 0.35, "resistivity_77K_microohm_cm": 3.3, "resistivity_of_8nm_wire_along_best_of_three_axes_300K_microohm_cm": 25, "current_weighted_mean_free_path_300K_nm": 9.5, "drude_lifetime_300K_fs": 13, "electronic_thermal_conductivity_by_wiedemann_franz_300K_W_per_m_K": 44, "plasma_energy_eV": 4.9, "plasma_energy_by_axis_eV": {"a": 5.5, "c": 3.2}, "root_mean_square_fermi_speed_1e6_m_per_s": 0.66, "states_of_both_spins_at_fermi_level_per_eV_per_atom": 0.41, "electron_phonon_coupling_lambda": 0.32, "transport_electron_phonon_coupling": 0.33, "phonon_energy_below_which_half_of_the_transport_coupling_lies_meV": 11, "phonon_energy_below_which_half_of_the_resistivity_at_77K_lies_meV": 11}, "structure": {"cell": {"a": 4.499, "c": 8.968}, "sites": [["Tm", "2c", "1/3", "2/3", 0.25], ["Pt", "4f", "1/3", "2/3", 0.5898], ["Sn", "2a", 0, 0, 0]], "relaxed_in": "r²SCAN", "starting_structure": "a calculated one from the Open Quantum Materials Database"}, "ground_state": {"method": "r²SCAN", "program": "our DFT code", "energy_above_hull_meV_per_atom": 0, "magnetic_order_without_4f_moments": "none"}, "notes_on_the_results": {"notes": ["In μΩ cm, the resistivity is 1207 times the transport coupling, λ_tr, over the square of the plasma energy in eV, times 0.98 for how fully 300 K excites the phonons, and times 1.00 for the rest: the current favours the states that scatter least, and the bands change within kT of the Fermi level. The rise with temperature and the value at 77 K are by Ziman's formula, which at 77 K lay 10 to 80% above the full Boltzmann equation in our tests.", "The mean free path isn't scaled to the converged plasma energy, and its convergence with the mesh for the Fermi surface wasn't checked. With an eighth of the points on the mesh for the Fermi surface, the resistivity comes out within 1%, and the wire's differs by under 1%. The full mesh's density of states is within 3% of the converged one. The phonons' own mesh wasn't refined. At q = (0.5, 0, 0) and q = (0.5, 0, 0.5) in the reciprocal axes of the cell that is given, where a distortion would double the primitive cell, the phonons are merely interpolated, so an instability there could be missed.", "The remaining notes are on the crystal's structure and ground state.", "Learned potentials relaxed some other structures of this formula and put them higher, and DFT didn't calculate them, so one may still be lower."]}, "run_times": {"this_property": ["Our DFT code, r²SCAN single point, 2 runs (8 atoms): 12 s (75 k-points) and 23 s (726 k-points) on 4 vCPUs (Intel Xeon).", "Our DFT code, r²SCAN relaxation (8 atoms, 405 k-points, 3 steps): 22 s on 4 vCPUs (Intel Xeon).", "Our DFT code, r²SCAN DFPT electron–phonon coupling with its ground state, Boltzmann resistivity and Eliashberg equations (8 atoms, 144 k-points, 18-point q-mesh, 3,888-point fine k- and q-mesh): 5.7 min on 60 vCPUs (Intel Xeon).", "Together these used 5.8 vCPU-hours."]}}